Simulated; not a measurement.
{"formula": "RhPt5Cu2", "space_group": "Pbam", "property": "electric field gradients and quadrupole couplings", "method": {"name": "r²SCAN", "program": "dft", "known_error": "These runs use's own PAW data, which differ from the ground state's."}, "notes": ["The gradients are for atoms at rest. Vzz is the tensor's principal value of largest size. A coupling is the size of eQVzz/h, for the isotope's tabulated quadrupole moment Q (Stone, IAEA, INDC(NDS)-0833, 2021). A site's number counts its element's sites in the structure's order.", "Spin–orbit coupling is left out, which can move the gradients at and beside Pt. In our tests it moved some heavy elements' by next to nothing, and Bi's in Bi₂Se₃ by over half."], "caution": "Some of these results are doubtful; see the notes after them.", "values": {"sites": {"Rh": {"Vzz_1e21_V_per_m2": null}, "Pt1": {"Vzz_1e21_V_per_m2": -3.34, "asymmetry": 0.69, "Vzz_axis": "at 49° to its shortest bond (to Pt)"}, "Pt2": {"Vzz_1e21_V_per_m2": -2.81, "asymmetry": 0.38, "Vzz_axis": "at 63° to its shortest bond (to Rh)"}, "Pt3": {"Vzz_1e21_V_per_m2": -2.9, "asymmetry": 0.62, "Vzz_axis": "along c"}, "Cu": {"Vzz_1e21_V_per_m2": -0.13, "asymmetry": 0.28, "isotope": "63Cu", "quadrupole_coupling_size_MHz": 0.706, "highest_NQR_line_MHz": 0.358}}}, "structure": {"cell": {"a": 5.441, "b": 10.884, "c": 3.846}, "sites": [["Rh", "2a", 0, 0, 0], ["Pt", "2c", 0, 0.5, 0], ["Pt", "4g", 0.0008, 0.2477, 0], ["Pt", "4h", 0.2475, 0.8777, 0.5], ["Cu", "4h", 0.2493, 0.6254, 0.5]], "relaxed_in": "r²SCAN", "starting_structure": "a calculated one from the Alexandria database"}, "ground_state": {"method": "r²SCAN", "program": "dft", "energy_above_hull_meV_per_atom": 17, "magnetic_order": "none"}, "notes_on_the_results": {"notes": ["In 10²¹ V/m², Vzz comes out as −0.53 (asymmetry 0.82) at Rh. That isn't given as a value, since it changes much with the k-points.", "At Pt1, a coarser mesh of k-points changes the gradient by 10%.", "At Pt2, a coarser mesh of k-points changes the gradient by 10%.", "At Pt3, a coarser mesh of k-points changes the gradient by 6%.", "By Löwdin's projections in the DFT code, Pt1's d orbitals hold 8.99 electrons, and dxy + dx²−y² − (dxz + dyz)/2 − dz² is +0.06, with z along the axis of Vzz; Pt2's d orbitals hold 9.00 electrons, and dxy + dx²−y² − (dxz + dyz)/2 − dz² is +0.08, with z along the axis of Vzz; Pt3's d orbitals hold 8.98 electrons, and dxy + dx²−y² − (dxz + dyz)/2 − dz² is +0.09, with z along the axis of Vzz. These counts move charge from anions to cations, so they compare only between sites with like neighbours, and to about 0.03 electron. A positive imbalance makes Vzz more positive, but uneven p orbitals, which aren't counted, often outweigh it.", "The gradient at Pt1, Pt2 and Pt3 is what is left of large parts that cancel.", "At Cu, a coarser mesh of k-points may change the gradient by up to a quarter, or by 0.04 × 10²¹ V/m² where it is small.", "We haven't compared a gradient at Pt1, Pt2 and Pt3 with measurement, so the known error doesn't cover it.", "Where the asymmetry is near 1, Vzz's sign and axis say little."]}, "run_times": {"this_property": ["r²SCAN single point with electric field gradients (16 atoms, 840 k-points): 2.1 min on 4 vCPUs (Intel Xeon).", "r²SCAN single point with electric field gradients on a coarser k-mesh as a check (16 atoms, 420 k-points): 82 s on 4 vCPUs (Intel Xeon).", "r²SCAN single point (16 atoms, 420 k-points): 36 s on 16 vCPUs (Intel Xeon).", "Together these used 24 vCPU-minutes."]}}